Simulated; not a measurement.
{"title": "GeH₄(g) + NH₂* → NH(GeH₃)* + H₂(g), at a surface Al atom on otherwise H-covered AlN(0001)", "sort": "exchange with a surface group", "process": "epitaxy on AlN from the vapour, or its doping, pretreatment or contamination", "equation": "GeH₄(g) + NH₂* → NH(GeH₃)* + H₂(g)", "surface": "H-covered AlN(0001): the face that ends in Al. Three top atoms in four bear H, except at the reacting site. The site is two neighbouring top atoms (Al and Al), of which the first bears NH₂ and the second H. The step takes place at the first of those two atoms. In the equation, * marks a group on the surface.", "molecules": ["germane"], "series": [{"series": "exchange with a surface group, as the reaction changes (crystal: AlN; face: (0001); cover of the other sites: H; other atom's group: H; at a surface Al atom, with one top atom in four uncovered)", "what_changes": "the reaction", "here": "GeH₄(g) + NH₂* → NH(GeH₃)* + H₂(g)"}, {"series": "exchange with a surface group, as the crystal changes (reaction: GeH₄(g) + NH₂* → NH(GeH₃)* + H₂(g); face: (0001); cover of the other sites: H; other atom's group: H)", "what_changes": "the crystal", "here": "AlN, at a surface Al atom, with one top atom in four uncovered"}], "method": {"slab": "The slab has 8 atomic layers, and was built at the bulk's r²SCAN+rVV10 lattice constants. Its lowest two layers are held, as is the underside's ending of H on three dangling bonds in four and BF₃ on the fourth. The top's reconstruction and cover were chosen, and weren't tested against others. For this record DFT relaxed all but the 45 held atoms of the slab's 128 (Al₄₈B₃N₄₉H₁₉F₉), in a periodic cell of 10.75 by 10.75 Å at 120° (1.00 nm²) that is 27.5 Å high.", "dft": "Plane-wave PAW DFT in our DFT code, with a cutoff of 570 eV (around which the plane waves fade out), a 2×2 mesh of k-points shifted from Γ by 0.5 and 0.5 of a step, Gaussian smearing of 0.02 eV and a dipole correction. Each gas is one molecule in a box, at the same cutoff. Structures were converged on r²SCAN+rVV10's own forces, to 0.03 eV/Å unless a doubt says otherwise, by our optimiser, in which a learned potential only chooses the next point. Each energy is then a single point with a search for lower electronic states, magnetic ones included. The values in HSE06-D3(BJ), rev-vdW-DF2, RPBE and ωB97M-V are such single points on r²SCAN+rVV10's structures, and not those methods' own minima or saddles. RPBE has no dispersion term, so can put a state that dispersion binds, as it does a large adsorbed molecule, far too high.", "search": "Paths were searched with the potential PET-MAD (PET-MAD-S 1.6, learned from r²SCAN without spin), with D3(BJ) added. From 4 choices of reacting atoms it relaxed 336 poses with the bonds half made, tried to climb from 52 of them to saddles, and drove the bonds from 30 other starts, and found 11 paths, repeats included. The choices were of these sorts: the two bonds swap partners; the molecule's Ge atom gives one of its own H atoms to the leaving group, and takes the surface's. 4 of the lowest paths were then tried in DFT. The record gives one that runs downhill from the gas if there is one, and otherwise the lowest, preferring those without side reactions. Each saddle has a negative curvature in DFT, and was followed down on both sides. A lower path, or another reaction altogether, may exist. Any barrier between the gas and the path's start wasn't searched for in DFT.", "zero_point_terms": "They are harmonic, from the vibrations of 10 atoms at and around the reacting bonds, with all the others held. Each is for r²SCAN+rVV10's own states, and needn't suit a method whose value is between others.", "warnings": "The optimiser's points go through the program's interface for dynamics, which can warn of a trajectory's energy whenever the search jumps to an unrelated structure. A real change of electronic state at a given structure shows against its single point, and is then listed as a doubt."}, "known_errors": ["This sort of step hasn't been checked against measurements. Where 17 of our saddles' energies from the gas were set against experiments, mostly for small molecules on silicon and metals, r²SCAN+rVV10 was off by 0.38 eV on average (70% of their mean size), and too low in 16. On the same structures the error was 0.30 eV (55%) in rev-vdW-DF2, 0.28 eV (51%) in RPBE.", "In 94 random steps of this kind, a second search with two to four times the tries found a path more than 0.1 eV lower, or one with no barrier, in 6, where barriers averaged 1.0 eV. Six slower ones hadn't ended, and neither search can find a mechanism that wasn't among its routes.", "On our structures, mostly of non-metals, VASP's single points repeated 133 of r²SCAN+rVV10's barriers to 0.008 eV on average (1% of their mean size), and 159 reaction energies to 0.012 eV (1%). A finer k-mesh moved such values by under 0.01 eV on average (under 1%), and by 0.17 eV at most.", "Energies are electronic ones, extrapolated to no smearing, with no zero-point, thermal or entropy terms and no spin–orbit coupling. They hold for this slab and coverage, and the slab's size wasn't varied for this case."], "doubts": ["Some of these results are doubtful; see the notes after them."], "reacting_bonds": {"site_and_mechanism": "the two bonds swap partners", "bonds_to_form": ["Ge129–N126", "H130–H127"], "bonds_to_break": ["Ge129–H130", "N126–H127"]}, "outcome": "One saddle was found on the path.", "values": [{"quantity": "barrier"}, {"quantity": "saddle's energy from the gas"}, {"quantity": "reverse barrier"}, {"quantity": "adsorption energy", "definition": "The energy of the adsorbed complex less that of the reactants apart. It's negative where the gas binds, before it reacts. Only places near the reacting sites were searched.", "eV": {"r²SCAN+rVV10": -0.83, "HSE06-D3(BJ)": -0.94, "rev-vdW-DF2": -0.77, "RPBE": -0.25, "ωB97M-V": -0.88}, "agreement": "The slab's 4 methods with dispersion agree on the sign, and span 0.17 eV, or 20% of r²SCAN+rVV10's value. RPBE, without dispersion, has the same sign as r²SCAN+rVV10.", "zero_point_term_to_add_eV": {"r²SCAN+rVV10": 0.03}}, {"quantity": "reaction energy", "definition": "The energy of the products apart less that of the reactants apart. It's negative where the step releases energy. The surface after was relaxed from this path's end, and may not be in its lowest form.", "eV": {"r²SCAN+rVV10": 0.33, "HSE06-D3(BJ)": 0.26, "rev-vdW-DF2": 0.29, "RPBE": 0.61, "ωB97M-V": 0.32}, "agreement": "The slab's 4 methods with dispersion agree on the sign, and span 0.07 eV, or 21% of r²SCAN+rVV10's value. RPBE, without dispersion, has the same sign as r²SCAN+rVV10.", "zero_point_term_to_add_eV": {"r²SCAN+rVV10": -0.17}}, {"quantity": "reaction energy to the lowest product found", "definition": "The same equation's energy, to the lowest product of a separate search over sites and conformers, which a learned potential proposed and DFT relaxed. No path to that product was calculated. This case's series take this value. In it N126 is bonded to H128, Ge129 and Al6; H127 is bonded to Ge129; Ge129 is bonded to H127, H132, H133 and N126. It's also held by Al10–H133.", "eV": {"r²SCAN+rVV10": 0.1, "HSE06-D3(BJ)": 0.04, "rev-vdW-DF2": 0.13, "RPBE": 0.55, "ωB97M-V": 0.11}, "agreement": "The slab's 4 methods with dispersion agree on the sign, and span 0.09 eV. RPBE, without dispersion, has the same sign as r²SCAN+rVV10."}, {"quantity": "reaction energy before anything leaves", "definition": "The energy of the path's end less that of the reactants apart.", "eV": {"r²SCAN+rVV10": -0.05, "HSE06-D3(BJ)": -0.15, "rev-vdW-DF2": -0.02, "RPBE": 0.51, "ωB97M-V": -0.07}, "agreement": "The slab's 4 methods with dispersion agree on the sign, and span 0.13 eV. RPBE, without dispersion, has the opposite sign to r²SCAN+rVV10.", "zero_point_term_to_add_eV": {"r²SCAN+rVV10": -0.06}}, {"quantity": "desorption energy of what leaves", "definition": "The energy of the products apart less that of the path's end. It includes the surface's relaxation afterwards, and no barrier to it was searched for.", "eV": {"r²SCAN+rVV10": 0.39, "HSE06-D3(BJ)": 0.41, "rev-vdW-DF2": 0.31, "RPBE": 0.1, "ωB97M-V": 0.39}, "agreement": "The slab's 4 methods with dispersion agree on the sign, and span 0.10 eV, or 26% of r²SCAN+rVV10's value. RPBE, without dispersion, has the same sign as r²SCAN+rVV10.", "zero_point_term_to_add_eV": {"r²SCAN+rVV10": -0.12}}], "states": {"about": "All of these are r²SCAN+rVV10's, unless a key names another method. An atom's number is its place in the cell, and a bonded neighbour is any atom within about 1.3 times the sum of the covalent radii, which at a saddle can be a mere contact. Energies count from the surface before the step, with any arriving gas far away. An imaginary wavenumber is from DFT's curvature along a direction that the optimiser's model gave, so its size is a lower limit. Stiff vibrations are the harmonic ones above 1300 cm⁻¹, of the atoms around the reacting bonds alone. A slab's gap and edges are those of the whole thin slab at its k-points, surface states and underside included, so they aren't the material's own. Those points omit Γ, so they can overstate even the slab's gap, and serve only to compare states. Where a molecule has no bound empty level, its LUMO is a state of its box. The dipole is the whole cell's, and is positive where its positive end is on top.", "in_order": [{"state": "the surface before the step", "is": "a minimum", "lengths_Å": {"N126–H127": 1.02}, "stiff_vibrations_per_cm": [1553, 3384, 3486], "bonded_neighbours_Å": {"N126": "H128 1.02, H127 1.02, Al6 2.00, Al10 2.02", "H127": "N126 1.02"}, "bader_charges_e": {"N126": -1.65, "H127": 0.41}, "gap_eV": {"r²SCAN+rVV10": 4.24, "HSE06-D3(BJ)": 5.02}, "band_edges_from_the_vacuum_eV": {"r²SCAN+rVV10": {"highest_filled": -7.56, "lowest_empty": -3.32}, "HSE06-D3(BJ)": {"highest_filled": -8.07, "lowest_empty": -3.04}}, "dipole_e_Å": 0.08}, {"state": "the arriving gas", "is": "a molecule of GeH₄", "lengths_Å": {"Ge129–H130": 1.52}, "stiff_vibrations_per_cm": [2165, 2175, 2175, 2176], "bonded_neighbours_Å": {"Ge129": "H130 1.52, H132 1.52, H133 1.52, H131 1.52", "H130": "Ge129 1.52"}, "bader_charges_e": {"Ge129": 1.32, "H130": -0.33}, "homo_lumo_gap_eV": {"r²SCAN+rVV10": 8.5, "HSE06-D3(BJ)": 8.66}}, {"state": "the adsorbed complex", "is": "a minimum off the path, the lowest that was found with the gas whole, which may lie at another site", "energy_eV": -0.83, "lengths_Å": {"Ge129–H130": 1.51, "H133–Al5": 1.81, "Ge129–Al5": 3.39}, "stiff_vibrations_per_cm": [1547, 2096, 2199, 2232, 2235, 3387, 3492], "bonded_neighbours_Å": {"Al5": "H133 1.81, N18 1.84, N19 1.85, N15 1.85", "Ge129": "H132 1.51, H130 1.51, H131 1.51, H133 1.58", "H130": "Ge129 1.51", "H133": "Ge129 1.58, Al5 1.81"}, "bader_charges_e": {"Al5": 2.47, "Ge129": 1.39, "H130": -0.27, "H133": -0.56, "sum over the atoms from the gas": 0.0}, "gap_eV": {"r²SCAN+rVV10": 4.32, "HSE06-D3(BJ)": 5.09}, "dipole_e_Å": 0.59, "other_bonds_since_the_reactants": "Al5–H133 formed"}, {"state": "the path's start", "is": "a minimum", "energy_eV": -0.15, "lengths_Å": {"Ge129–N126": 3.97, "H130–H127": 2.43, "Ge129–H130": 1.53, "N126–H127": 1.02}}, {"state": "the saddle", "is": "a saddle", "energy_eV": 2.57, "lengths_Å": {"Ge129–N126": 2.61, "H130–H127": 0.85, "Ge129–H130": 1.86, "N126–H127": 1.66}, "angles_deg": {"H130–Ge129–N126": 66, "H127–N126–Ge129": 46, "Ge129–H130–H127": 78, "N126–H127–H130": 170}, "imaginary_wavenumber_per_cm": 925, "stiff_vibrations_per_cm": [1420, 2132, 2159, 2177, 2728, 3426], "bonded_neighbours_Å": {"N126": "H128 1.02, Al6 1.94, Al10 1.96", "H127": "H130 0.85, Ge129 1.88", "Ge129": "H132 1.51, H133 1.52, H131 1.52, H130 1.86, H127 1.88", "H130": "H127 0.85, Ge129 1.86"}, "bader_charges_e": {"N126": -1.84, "H127": 0.19, "Ge129": 1.51, "H130": -0.2}, "gap_eV": {"r²SCAN+rVV10": 3.6, "HSE06-D3(BJ)": 4.37}, "dipole_e_Å": 0.55}, {"state": "the path's end", "is": "a minimum", "energy_eV": -0.05, "lengths_Å": {"Ge129–N126": 1.92, "H130–H127": 0.76, "Ge129–H130": 5.01, "N126–H127": 4.75}, "stiff_vibrations_per_cm": [2133, 2177, 2195, 3203, 4097], "bonded_neighbours_Å": {"N126": "H128 1.03, Ge129 1.92, Al6 2.00, Al10 2.02", "H127": "H130 0.76", "Ge129": "H132 1.52, H131 1.52, H133 1.53, N126 1.92", "H130": "H127 0.76"}, "bader_charges_e": {"N126": -1.82, "H127": 0.0, "Ge129": 1.53, "H130": -0.02}, "gap_eV": {"r²SCAN+rVV10": 4.4, "HSE06-D3(BJ)": 5.2}, "dipole_e_Å": 0.31}, {"state": "the surface after the step", "is": "a minimum", "lengths_Å": {"Ge129–N126": 1.92}, "stiff_vibrations_per_cm": [2139, 2180, 2197, 3206], "bonded_neighbours_Å": {"N126": "H128 1.03, Ge129 1.92, Al6 2.00, Al10 2.01", "Ge129": "H132 1.52, H131 1.52, H133 1.53, N126 1.92"}, "bader_charges_e": {"N126": -1.82, "Ge129": 1.53}, "gap_eV": {"r²SCAN+rVV10": 4.23, "HSE06-D3(BJ)": 5.01}, "band_edges_from_the_vacuum_eV": {"r²SCAN+rVV10": {"highest_filled": -7.38, "lowest_empty": -3.15}, "HSE06-D3(BJ)": {"highest_filled": -7.88, "lowest_empty": -2.86}}, "dipole_e_Å": 0.19}, {"state": "the leaving gas", "is": "a molecule of H₂", "lengths_Å": {"H130–H127": 0.74}, "stiff_vibrations_per_cm": [4429], "bonded_neighbours_Å": {"H127": "H130 0.74", "H130": "H127 0.74"}, "bader_charges_e": {"H127": 0.0, "H130": 0.0}, "homo_lumo_gap_eV": {"r²SCAN+rVV10": 10.91, "HSE06-D3(BJ)": 11.49}}]}, "structures": {"about": "Positions in Å of the reacting groups and the atoms that hold them, with the vacuum along +z. The slab is periodic in its plane, so two bonded atoms may be printed a cell apart. The minima and saddles are r²SCAN+rVV10's.", "the path's start": "Al6 3.55 3.29 16.08; Al10 3.56 6.04 16.08; N126 3.39 4.65 17.53; H127 4.25 4.66 18.09; H128 2.61 4.66 18.19; Ge129 5.76 5.19 20.68; H130 5.11 3.88 20.22; H131 7.26 5.09 20.51; H132 5.21 6.33 19.83; H133 5.40 5.43 22.14", "the saddle": "Al6 3.54 3.31 16.09; Al10 3.55 5.99 16.12; N126 3.37 4.62 17.51; H127 4.34 3.81 18.57; H128 2.53 4.61 18.10; Ge129 4.91 5.34 19.49; H130 4.85 3.51 19.19; H131 6.21 5.01 20.21; H132 5.00 6.62 18.67; H133 3.69 5.25 20.39", "the path's end": "Al6 3.56 3.30 16.09; Al10 3.56 6.03 16.09; N126 3.32 4.66 17.55; H127 3.14 -0.08 17.92; H128 2.34 4.65 17.88; Ge129 4.18 4.70 19.26; H130 3.90 -0.12 17.93; H131 4.99 3.43 19.45; H132 5.01 5.97 19.37; H133 3.00 4.74 20.23"}, "notes_on_the_results": {"doubts": ["As relaxed, the surface differs from the surface as it was built and described: it has gained 1 Al–N bond.", "The path's start lies 0.68 eV above the adsorbed complex. No path up to it was converged, so a higher saddle may lie there. Or a much easier way may start from that complex.", "Another proposed path, which might be lower, came to nothing in DFT. It reacted in another way first."]}, "run_times": ["relaxations with the learned potential PET-MAD and D3(BJ) (128 atoms): 161 s on 8 vCPUs (AMD EPYC).", "search for the step's paths with the learned potential PET-MAD and D3(BJ), 2 runs (133 atoms): 4,962 to 12,051 s each on 16 vCPUs (AMD EPYC).", "r²SCAN+rVV10 relaxation in our DFT code, with the learned potential PET-MAD choosing the steps, 7 runs (128 to 133 atoms): 50 to 261 s each on 16 vCPUs (AMD EPYC, AMD EPYC 9755, Intel Xeon).", "r²SCAN+rVV10 single point in our DFT code, with a search for lower electronic states, 10 runs (128 to 133 atoms): 109 to 265 s each on 16 vCPUs (AMD EPYC, Intel Xeon).", "r²SCAN+rVV10 relaxation of a molecule in our DFT code, with the learned potential PET-MAD choosing the steps, 3 runs (2 to 5 atoms): 12 to 38 s each on 8 vCPUs (AMD EPYC, Intel Xeon).", "r²SCAN+rVV10 single point of a molecule in our DFT code, with a search for lower electronic states, 3 runs (2 to 5 atoms): 28 to 51 s each on 8 vCPUs (AMD EPYC, AMD EPYC 9755).", "r²SCAN+rVV10 search for saddles and their ends in our DFT code, with the learned potential PET-MAD choosing the steps, 2 runs (133 atoms): 9,521 to 12,740 s each on 16 vCPUs (Intel Xeon, Intel Xeon 6975P-C).", "search for the lowest product with the learned potential PET-MAD and D3(BJ) (133 atoms): 448 s on 16 vCPUs (AMD EPYC).", "rev-vdW-DF2 single point of a molecule in our DFT code, with a search for lower electronic states, 3 runs (2 to 5 atoms): 10 to 20 s each on 8 vCPUs (AMD EPYC, AMD EPYC 9755).", "RPBE single point of a molecule in our DFT code, with a search for lower electronic states, 3 runs (2 to 5 atoms): 10 to 15 s each on 8 vCPUs (AMD EPYC, AMD EPYC 9755).", "HSE06-D3(BJ) single point of a molecule in our DFT code, with a search for lower electronic states, 3 runs (2 to 5 atoms): 9 to 20 s each on 8 vCPUs (AMD EPYC, AMD EPYC 9755).", "ωB97M-V single point of a molecule in our DFT code, with a search for lower electronic states, 3 runs (2 to 5 atoms): 43 to 57 s each on 8 vCPUs (AMD EPYC, AMD EPYC 9755).", "rev-vdW-DF2 single point in our DFT code, with a search for lower electronic states, 3 runs (128 to 133 atoms): 75 to 116 s each on 16 vCPUs (AMD EPYC, Intel Xeon, Intel Xeon 6975P-C).", "RPBE single point in our DFT code, with a search for lower electronic states, 3 runs (128 to 133 atoms): 54 to 90 s each on 16 vCPUs (AMD EPYC, Intel Xeon, Intel Xeon 6975P-C).", "HSE06-D3(BJ) single point in our DFT code, with a search for lower electronic states, 2 runs (128 to 131 atoms): 388 to 1,492 s each on 16 vCPUs (AMD EPYC, Intel Xeon).", "ωB97M-V single point in our DFT code, with a search for lower electronic states (128 atoms): 3,047 s on 16 vCPUs (Intel Xeon).", "ωB97M-V single point in our DFT code, with a search for lower electronic states, 2 runs (131 to 133 atoms): 52 to 54 s each on one H100.", "r²SCAN+rVV10 force constants by finite differences in our DFT code, 7 runs (128 to 133 atoms): 318 to 1,355 s each on 16 vCPUs (AMD EPYC, Intel Xeon).", "r²SCAN+rVV10 force constants by finite differences in our DFT code, 3 runs (2 to 5 atoms): 23 to 72 s each on 8 vCPUs (AMD EPYC, AMD EPYC 9755).", "HSE06-D3(BJ) single point in our DFT code, with a search for lower electronic states (133 atoms): 20 s on one H100.", "rev-vdW-DF2 single points on 4 structures in our DFT code, with a search for lower electronic states (133 atoms): 948 s on 16 vCPUs (Intel Xeon).", "RPBE single points on 4 structures in our DFT code, with a search for lower electronic states (133 atoms): 688 s on 16 vCPUs (Intel Xeon).", "HSE06-D3(BJ) single points on 4 structures in our DFT code, with a search for lower electronic states (133 atoms): 86 s on one H100.", "ωB97M-V single points on 4 structures in our DFT code, with a search for lower electronic states (133 atoms): 210 s on one H100."]}